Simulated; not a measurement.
{"formula": "Ti2CoPdCu2Al2", "space_group": "P-4m2", "property": "relaxed structure and formation energy", "method": {"name": "r²SCAN", "program": "dft", "known_error": "On magnetic metals in our tests, it missed measured formation enthalpies by 0.08 eV per atom and volumes by 2% on average. Its competing phases and elements may have used any of our builds. Put on one zero, their energies agreed within 0.13 meV per atom in nine of ten, but about one magnetic run in fifty ended in another state."}, "notes": ["A learned potential took the relaxation's first steps, and DFT finished it. No distortion of lower symmetry was looked for, except any that an order of spins or orbitals brings, so the crystal may be unstable against one.", "The hull is built from a list of measured and predicted phases of these elements, in the same method. Most of those were relaxed by a learned potential and then loosely by DFT, which in a few left the potential's cell as it was.", "In our tests the cohesive energies of 22 transition metals missed by 0.4 eV per atom on average, and a compound carries its elements' errors in proportion.", "The states at the Fermi level are averaged over about 0.1 eV.", "A label such as Cu1 counts that element's sites, in the structure's order.", "Our list of phases has no other structure of this formula, so none was compared.", "r²SCAN puts the magnetic metals Cr, Fe and Co too low in energy beside many of their compounds, so one that has been made can seem unstable, most of all where that element is among its competing phases. In our tests, the formation energies of CoSb, Co₂P, Zr₂Co, HfCo₂, FeGe, FeSi and Cr₃Si lay about 0.1 to 0.2 eV per atom above measured ones, but those of Pt's alloys with Cr or Fe (CrPt₃, FePt, FePt₃ and Fe₃Pt) lay about as far below.", "r²SCAN can give a metal moments that are too large, or that the real one lacks, and can choose the wrong order."], "values": {"formation_energy_eV_per_atom": -0.502, "energy_above_hull_meV_per_atom": 19, "cohesive_energy_eV_per_atom": 4.65, "band_gap_eV": 0.0, "states_at_fermi_level_per_eV_per_atom": 0.44, "unenhanced_sommerfeld_coefficient_mJ_per_K2_per_mol_of_atoms": 1.03, "density_g_per_cm3": 6.75, "volume_Å3_per_atom": 13.6, "magnetic_order": "antiferromagnetic", "kind_of_order_is_decided_in_this_method": true, "net_moment_μB_per_formula_unit": 0.0, "dimensions_of_bonding": 3, "is_polar": false, "nearest_neighbours_Å": {"Ti–Co": 2.56, "Ti–Cu": 2.56, "Co–Al": 2.58, "Cu–Al": 2.58, "Pd–Al": 2.63}, "neighbours": {"Ti": "2 Co at 2.56 Å, 4 Cu (2 at 2.56 and 2 at 2.65 Å), 2 Pd at 2.65 Å and 5 Al (1 at 2.92 and 4 at 2.99 Å)", "Co": "4 Ti at 2.56 Å, 4 Al at 2.58 Å and 6 Cu (4 at 2.99 and 2 at 3.04 Å)", "Pd": "4 Al at 2.63 Å, 4 Ti at 2.65 Å and 6 Cu (4 at 2.99 and 2 at 3.04 Å)", "Cu1": "4 Ti at 2.56 Å, 4 Al at 2.58 Å, 4 Co at 2.99 Å and 2 Pd at 3.04 Å", "Cu2": "4 Al at 2.63 Å, 4 Ti at 2.65 Å, 4 Pd at 2.99 Å and 2 Co at 3.04 Å", "Al": "2 Co at 2.58 Å, 4 Cu (2 at 2.58 and 2 at 2.63 Å), 2 Pd at 2.63 Å and 5 Ti (1 at 2.92 and 4 at 2.99 Å)"}, "lowest_mixture_of_other_formulas": [{"formula": "Ti2PdCu3Al2", "space_group": "P-4m2", "share_of_atoms": 0.5, "formation_energy_eV_per_atom": -0.457, "structure_is_from": "OQMD"}, {"formula": "Co2TiAl", "space_group": "Fm-3m", "share_of_atoms": 0.25, "formation_energy_eV_per_atom": -0.604, "structure_is_from": "the Materials Project"}, {"formula": "TiPdCuAl", "space_group": "F-43m", "share_of_atoms": 0.25, "formation_energy_eV_per_atom": -0.569, "structure_is_from": "OQMD"}], "energy_above_that_mixture_meV_per_atom": 19}, "structure": {"cell": {"a": 4.23, "c": 6.082}, "sites": [["Ti", "2g", 0, 0.5, 0.2366], ["Co", "1a", 0, 0, 0], ["Pd", "1c", 0.5, 0.5, 0.5], ["Cu", "1b", 0.5, 0.5, 0], ["Cu", "1d", 0, 0, 0.5], ["Al", "2g", 0, 0.5, 0.7573]], "relaxed_in": "r²SCAN", "before_relaxation": {"source": "a calculated one from the Open Quantum Materials Database", "space_group": "P-4m2", "cell": {"a": 4.241, "c": 6.084}, "sites": [["Ti", "2g", 0, 0.5, 0.2323], ["Co", "1a", 0, 0, 0], ["Pd", "1c", 0.5, 0.5, 0.5], ["Cu", "1b", 0.5, 0.5, 0], ["Cu", "1d", 0, 0, 0.5], ["Al", "2g", 0, 0.5, 0.7576]]}}, "notes_on_the_results": {"notes": ["The formation energy is relative to ω-Ti (lower in r²SCAN than its usual form), ferromagnetic fcc Co (lower in r²SCAN than its usual form), fcc Pd (ferromagnetic in r²SCAN, unlike the real metal; the moments lower that metal by about 10 meV per Pd atom), fcc Cu and fcc Al."]}, "run_times": {"relaxation_and_ground_state": ["The learned potential PET-OMat, first guess at the structure, which DFT may not use (8 atoms): 12 s on 4 vCPUs (AMD EPYC).", "r²SCAN single point, 10 runs: from 8 s (8 atoms, 392 k-points, light settings) to 43 s (8 atoms, 768 k-points, spin-polarised) on 4 vCPUs (AMD EPYC), summing to 4.0 min.", "r²SCAN single point, 4 runs (16 atoms, spin-polarised): from 18 s (250 k-points, light settings) to 32 s (384 k-points) on 16 vCPUs (AMD EPYC), summing to 93 s.", "r²SCAN relaxation, 3 runs (spin-polarised): from 17 s (8 atoms, 384 k-points, 5 steps) to 56 s (16 atoms, 384 k-points, 4 steps) on 16 vCPUs (AMD EPYC), summing to 1.8 min.", "r²SCAN single point with band energies (16 atoms, 384 k-points, bands at 168 k-points, spin-polarised): 70 s on 16 vCPUs (AMD EPYC).", "Together these used 90 vCPU-minutes."]}}